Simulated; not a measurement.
{"formula": "Na2TlPaTe4", "space_group": "P2/m", "property": "orbital make-up of the electronic states", "method": {"name": "r²SCAN+rVV10, with Löwdin's projections of the states", "program": "our DFT code", "known_error": "In our tests on 61 crystals, our DFT code and VASP agreed within 0.05 eV on a centre and 1 point on a share nine times in ten, but another choice of orbitals often changes a share by 10 to 60% of itself, and typically moves a centre by 0.1 eV, or by 0.3 for an early metal's d and 0.7 for a metal's p."}, "notes": ["Our DFT code projects the states on free atoms' orbitals, made orthogonal by Löwdin's method, and our own script averages over energy, so counts and shares are approximate.", "A shell's centre is the mean energy of the middle 80% of its filled states, over all its element's atoms, and its marks are the means around their 10% and 90% points. Its count includes its share of the bonds, so a formally empty shell has one too.", "In reality the 5f states of Pa are much changed by spin–orbit coupling and by correlation, which are left out, so their figures are only a rough guide.", "The shares of the highest filled and the lowest empty state are means over any states that are degenerate with them. Those within 0.3 eV can differ, since a flatter band nearby can outweigh that state.", "The rest of the states lies in shells that aren't named, such as most elements' outer s, or in no orbital, as between the atoms. Most metals' empty p shells aren't projected on, so their neighbours' counts and shares take in part of that weight.", "The d shell of Pa is wide enough to take in part of the neighbours' states, so its weight in the filled states can be too high.", "These states are calculated without spin–orbit coupling, which would split Te 5p and Tl 6p, and could mix or swap the make-up of the band edges.", "The remaining notes are on the crystal's structure and ground state.", "Few compounds of Pa have been made, so a missing competing phase is likelier than usual.", "The ground state's two gaps alone don't show whether spin–orbit coupling has inverted the bands.", "With spin–orbit coupling a gap in r²SCAN+rVV10 is usually too narrow, unless the bands are inverted, so it needn't be nearer the real one than the gap without."], "caution": "The crystal's structure or ground state is in some doubt; see the notes after the results.", "structure": {"cell": {"a": 7.548, "b": 4.518, "c": 8.213, "beta": 108.95}, "sites": [["Na", "1a", 0, 0, 0], ["Na", "1f", 0, 0.5, 0.5], ["Tl", "1e", 0.5, 0.5, 0], ["Pa", "1g", 0.5, 0, 0.5], ["Te", "2m", 0.2623, 0, 0.7195], ["Te", "2n", 0.2665, 0.5, 0.276]], "relaxed_in": "r²SCAN+rVV10", "starting_structure": "a calculated one from the Alexandria database"}, "values": {"filled_shells": {"Tl 6s": {"electrons_per_atom": 1.9, "centre_eV": -4.48, "lower_mark_eV": -6.3, "upper_mark_eV": -0.5}, "Tl 6p": {"electrons_per_atom": 1.2, "centre_eV": null, "lower_mark_eV": null, "upper_mark_eV": -1.3}, "Pa 6d": {"electrons_per_atom": 2.8, "centre_eV": null, "lower_mark_eV": null, "upper_mark_eV": -1.2}, "Pa 5f": {"electrons_per_atom": 1.7, "centre_eV": -1.34, "lower_mark_eV": -2.7, "upper_mark_eV": -0.4}, "Te 5s": {"electrons_per_atom": 1.7, "centre_eV": -10.63, "lower_mark_eV": -11.3, "upper_mark_eV": -9.1}, "Te 5p": {"electrons_per_atom": 4.5, "centre_eV": -2.13, "lower_mark_eV": -3.6, "upper_mark_eV": -0.9}}, "shares_within_0.3_eV_of_the_valence_band_top_percent": {"Te 5p": 49, "Pa 5f": 22, "Tl 6s": 19, "Pa 6d": 8, "Tl 6p": 1, "Te 5s": 1, "the rest": 2}, "shares_within_0.3_eV_of_the_conduction_band_bottom_percent": {"Pa 5f": 93, "Pa 6d": 3, "Te 5p": 2, "the rest": 1}, "shares_of_the_highest_filled_state_percent": {"Pa 5f": 40, "Te 5p": 38, "Tl 6s": 20, "Te 5s": 1, "the rest": 1}, "shares_of_the_lowest_empty_state_percent": {"Pa 5f": 97, "Tl 6p": 1, "the rest": 1}}, "ground_state": {"method": "r²SCAN+rVV10", "program": "our DFT code", "energy_above_hull_meV_per_atom": 33, "magnetic_order": "none"}, "notes_on_the_results": {"notes": ["Part of Tl 6p lies far down, among the s bands, which pull its lower mark down to −10.7 eV, and can pull its centre too, which comes out at −3.89 eV, so neither is given as a value.", "Part of Pa 6d lies far down, among the s bands, which pull its lower mark down to −10.6 eV, and can pull its centre too, which comes out at −3.52 eV, so neither is given as a value.", "Energies are from the valence-band top, and states are counted down to −12 eV, or −17 for Tl 6s, Tl 6p, Pa 6d, Te 5s and Te 5p. A shell may have gaps between its marks, so its centre is a mean and needn't be a level. Weight in a distant band can pull a mark far out, and the centre too.", "The remaining notes are on the crystal's structure and ground state.", "In r²SCAN+rVV10, a gap as narrow as this crystal's is often half the real one, or less."]}, "run_times": {"this_property": ["Our DFT code, r²SCAN+rVV10 single point with density of states (8 atoms, 112 k-points, 672-point k-mesh for the density of states): 37 s on 16 vCPUs (Intel Xeon)."]}}